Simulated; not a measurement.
{"formula": "SrMnRuGe2", "space_group": "I-4m2", "property": "magnetic ground state among collinear orders", "method": {"name": "r²SCAN", "program": "dft", "known_error": "On metals of V to Ni other than oxides and halides in our tests, it told rightly whether a magnet has a net moment or is an antiferromagnet in 82 of 96, made strong magnets' net moments 14% too large on average, and gave moments to 13 of 22 that have no magnetic order. Its competing phases and elements may have used one too. Put on one zero, their energies agreed within 0.13 meV per atom in nine of ten, but about one magnetic run in fifty ended in another state."}, "notes": ["The moments are spins alone, and a site's is that within a sphere whose radius is about 0.4 of its atom's shortest bond.", "Moments that are too large can reverse the polarisation's sign, as they do in iron.", "In our tests r²SCAN made most magnetic metals' net moments too large, a few by over half. A weak moment can be several times too large, and even a large one may not be real."], "caution": "Some of these results are doubtful; see the notes after them.", "structure": {"cell": {"a": 4.131, "c": 11.3}, "sites": [["Sr", "2a", 0, 0, 0], ["Mn", "2c", 0, 0.5, 0.25], ["Ru", "2d", 0, 0.5, 0.75], ["Ge", "4e", 0, 0, 0.3713]], "relaxed_in": "r²SCAN", "starting_structure": "a calculated one from the Alexandria database"}, "values": {"magnetic_order": "ferromagnetic", "kind_of_order_is_decided_in_this_method": true, "net_moment_μB_per_formula_unit": 2.91, "magnetisation_T": 0.35, "site_moments_μB": {"Sr": -0.05, "Mn": 3.39, "Ru": -0.17, "Ge": -0.08}, "spin_polarisation_at_fermi_level_percent": -25, "list_of_orders": [{"order": "parallel spins", "energy_meV_per_magnetic_atom": 0}, {"order": "spins opposed in none of the Mn–Mn pairs at 4.13 Å and half at 6.36 Å", "energy_meV_per_magnetic_atom": 16.6}, {"order": "spins opposed in none of the Mn–Mn pairs at 4.13 Å and all at 6.36 Å", "energy_meV_per_magnetic_atom": 28}, {"order": "spins opposed in half of the Mn–Mn pairs at 4.13 Å and half at 6.36 Å", "energy_meV_per_magnetic_atom": 118}, {"order": "spins opposed in all of the Mn–Mn pairs at 4.13 Å and half at 6.36 Å", "energy_meV_per_magnetic_atom": 298}]}, "ground_state": {"method": "r²SCAN", "program": "dft", "energy_above_hull_meV_per_atom": 33}, "notes_on_the_results": {"notes": ["By their coarse meshes of k-points, the list's energies can be several meV off.", "The polarisation is averaged over about 0.1 eV, and is negative since it favours the minority spin.", "This is the lowest state found from five collinear starts. The list's distances and energies, per Mn, are from rougher runs with fewer k-points, on the structure relaxed from parallel spins. With the two compared states relaxed and with the full k-points, the best other state of short period (spins opposed in none of the pairs at 4.13 Å and all at 6.36 Å) lies 21 meV per Mn higher. An order that turns over less often, as with two layers up and two down, or unevenly, as with one spin in four, lies closer to parallel spins, at +12.4 meV per Mn with the full k-points, but isn't counted as the best other state."]}}